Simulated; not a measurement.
{"material": "amorphous La₉₅Hf₅ oxide", "family": "amorphous high-κ oxides", "design": {"base": "La", "second": "Hf", "second_percent": 5, "third": null, "third_percent": 0, "fourth": null, "fourth_percent": 0, "nitrogen": 0}, "nominal_atomic_percent": {"Hf": 1.98, "La": 37.62, "O": 60.4}, "method": "One cell of this glass, which learned potentials quenched from the melt and DFT then relaxed. One cell's values scatter about the glass's. Springs kept the hot anions from pairing. So fast a quench leaves more disorder than a real glass has, and the composition may really crystallise or unmix. VASP then calculated the cells in r²SCAN+rVV10 at one k-point, without spin. A cell counts as relaxed if no force is over 0.15 eV/Å. A learned potential proposes how the ions follow a strain or a field, and directions in which it slides are pinned. That can leave one cell's modulus a fifth too high. The moduli are Voigt's averages, an upper bound. Neighbours are counted within 1.32 times the cation's usual distance to its three nearest anions, and their means are over the cations. The mean bond length averages each kind of bond's median. The formation energy is from the elements' crystals and molecules, whose runs had their own cutoff and k-meshes, with no correction. The electrons' responses are plain r²SCAN's. The spectrum is of independent electrons on a finer mesh, with the empty bands raised by HSE06's shift. Tauc's line is fitted where α is 30,000 to 200,000 per cm, and no gap is given where it ends well below the cells' lowest transitions. The index is at 633 nm, from ε∞ in a finite field, with that spectrum's dispersion.", "check_against_measurements": {"summary": "Against measurements on dense films and bulk glasses of oxides and oxynitrides, this method's mean error, and its root-mean-square error in a change, were: density 1% low and 5% (45 cases); Young's modulus 18% low and 21% (29 cases); index 1% high and 3% (34 cases); dielectric constant κ 3% low and 37% (76 cases); Tauc gap 13% low and 23% (31 cases, and 1 with no value). Over amorphous materials of all sorts, they were 1% high and 2% for 50 bond lengths, and 1% high and 13% for 53 coordination numbers. No formation energy or thermal conductivity was compared.", "properties": {"density": {"bar": "met", "least_change_taken_as_resolved": "12%"}, "Young's modulus": {"bar": "missed, with an error in a change of 21% (23% among films), against a bar of 11% and 64% for predicting no change", "least_change_taken_as_resolved": "26%"}, "refractive index": {"bar": "missed, with an error in a change of 4.1% among films, against a bar of 3.5% and 19% for predicting no change", "least_change_taken_as_resolved": "7%"}, "dielectric constant κ": {"bar": "missed, with an error in a change of 37% (45% among films), against a bar of 15% and 90% for predicting no change", "least_change_taken_as_resolved": "57%"}, "Tauc gap": {"bar": "missed, with an error in a change of 23%, against a bar of 9% and 39% for predicting no change", "least_change_taken_as_resolved": "26%"}, "mean bond length": {"bar": "missed, with an error in a change of 2.7% among films, against a bar of 2% and 22% for predicting no change", "least_change_taken_as_resolved": "4%"}, "mean coordination number": {"bar": "missed, with an error in a change of 13% (15% among films), against a bar of 10% and 69% for predicting no change", "least_change_taken_as_resolved": "17%"}}}, "known_limit": "In the comparison with measurements, five of nine films with much La or Zr had a calculated κ of 1.6 to 1.8 times the measured one, though two of LaLuO₃ had a third too little. So a rise in κ that comes from adding either may not be real.", "atoms_in_the_cell": {"Hf": 2, "La": 38, "O": 61}, "density_g_per_cm3": 6.147, "youngs_modulus_gpa": 83.566, "mean_coordination": 6.125, "mean_bond_length_angstrom": 2.427, "formation_energy_ev_per_atom": -3.662, "bulk_modulus_gpa": 71.938, "shear_modulus_gpa": 31.984, "failures": [], "structure_from_the_learned_potential": {"cubic_cell_side_angstrom": 12.09, "positions_angstrom": {"Hf": [[3.991, 7.782, 2.521], [9.83, 9.307, 5.938]], "La": [[10.724, 8.412, 9.918], [3.09, 7.89, 7.641], [3.292, 1.804, 0.56], [4.037, 7.819, 11.123], [1.813, 5.192, 1.689], [1.017, 7.615, 4.674], [1.003, 12.042, 10.243], [1.094, 4.339, 6.758], [9.844, 6.127, 7.105], [6.694, 1.447, 9.953], [6.934, 8.706, 3.998], [5.449, 1.961, 3.678], [10.398, 8.422, 2.285], [6.73, 7.604, 8.153], [11.728, 2.184, 0.601], [6.68, 11.469, 6.415], [4.502, 10.875, 9.812], [4.856, 4.702, 8.924], [1.547, 4.654, 10.226], [1.727, 10.104, 1.115], [7.542, 3.183, 6.702], [1.798, 2.012, 3.914], [8.133, 5.025, 10.217], [4.21, 5.329, 5.135], [7.532, 5.176, 3.5], [5.449, 4.827, 0.529], [9.764, 11.728, 8.822], [8.181, 2.4, 1.031], [3.518, 1.613, 7.189], [10.857, 2.685, 9.388], [10.221, 5.465, 0.782], [10.987, 4.381, 4.03], [3.613, 10.661, 4.6], [7.438, 7.999, 0.207], [9.625, 11.206, 0.228], [0.662, 11.175, 6.938], [9.115, 0.287, 3.92], [5.986, 11.288, 1.165]], "O": [[10.78, 0.589, 10.871], [2.654, 7.66, 0.948], [4.111, 0.351, 2.371], [4.92, 6.399, 7.218], [11.679, 5.888, 5.648], [8.975, 4.659, 5.374], [11.59, 9.906, 0.885], [2.619, 10.037, 11.078], [11.514, 4.78, 8.525], [11.836, 10.389, 9.154], [7.229, 0.741, 2.656], [7.76, 5.585, 0.364], [10.019, 0.974, 1.788], [8.472, 7.215, 2.775], [2.977, 3.229, 5.485], [0.491, 3.355, 2.437], [11.101, 9.097, 4.452], [6.09, 3.894, 4.968], [2.268, 6.277, 6.209], [9.757, 3.485, 11.478], [8.335, 10.415, 4.813], [1.381, 0.477, 0.733], [5.706, 9.592, 11.611], [9.871, 7.62, 0.014], [11.838, 0.92, 8.286], [5.444, 9.652, 5.704], [2.025, 0.226, 5.448], [2.647, 11.867, 8.477], [7.796, 1.241, 5.395], [8.133, 9.849, 1.621], [6.01, 6.459, 10.291], [4.796, 8.787, 8.89], [8.291, 7.951, 6.16], [5.268, 7.11, 1.028], [7.705, 0.459, 11.856], [11.75, 6.41, 2.611], [6.448, 3.507, 2.127], [7.332, 5.128, 8.037], [2.809, 6.377, 3.476], [3.441, 3.218, 2.461], [4.817, 0.583, 11.4], [2.888, 6.479, 9.517], [10.806, 8.31, 7.366], [6.302, 3.597, 10.807], [9.222, 9.996, 10.279], [0.224, 4.878, 12.088], [0.098, 2.87, 5.254], [5.49, 6.792, 3.756], [9.331, 3.973, 2.418], [4.887, 0.499, 5.551], [2.007, 9.347, 6.094], [8.711, 2.032, 8.666], [0.935, 2.374, 10.705], [2.782, 3.627, 8.391], [3.255, 4.35, 11.841], [10.23, 11.141, 6.61], [5.09, 9.515, 2.754], [8.923, 7.043, 9.239], [6.564, 11.565, 8.685], [2.435, 9.128, 3.208], [5.552, 2.541, 8.037]]}}, "structure_relaxed_by_dft": {"cubic_cell_side_angstrom": 12.133, "positions_angstrom": {"Hf": [[3.988, 7.815, 2.526], [9.869, 9.298, 6.007]], "La": [[10.746, 8.446, 9.966], [3.226, 7.945, 7.581], [3.25, 1.835, 0.528], [4.035, 7.806, 11.14], [1.743, 5.369, 1.574], [1.023, 7.651, 4.693], [1.04, 12.07, 10.262], [1.13, 4.37, 6.74], [9.922, 6.111, 7.146], [6.735, 1.445, 9.994], [6.9, 8.688, 4.134], [5.437, 2.003, 3.689], [10.369, 8.492, 2.328], [6.798, 7.571, 8.229], [11.731, 2.025, 0.666], [6.658, 11.512, 6.468], [4.528, 10.889, 9.893], [4.883, 4.696, 8.949], [1.545, 4.723, 10.193], [1.71, 10.137, 1.127], [7.596, 3.175, 6.712], [1.853, 2.058, 3.865], [8.136, 5.018, 10.308], [4.241, 5.341, 5.12], [7.597, 5.175, 3.502], [5.411, 4.776, 0.586], [9.867, 11.786, 8.81], [8.219, 2.407, 1.052], [3.544, 1.627, 7.201], [10.923, 2.688, 9.47], [10.288, 5.525, 0.727], [11.046, 4.405, 4.005], [3.622, 10.744, 4.566], [7.395, 7.979, 0.38], [9.581, 11.178, 0.169], [0.713, 11.208, 6.946], [9.029, 0.164, 3.856], [5.949, 11.335, 1.195]], "O": [[10.838, 0.558, 10.927], [2.656, 7.751, 0.943], [4.057, 0.322, 2.445], [5.007, 6.385, 7.213], [11.744, 5.895, 5.653], [9.043, 4.646, 5.387], [11.584, 9.991, 0.998], [2.599, 10.135, 11.127], [11.598, 4.713, 8.485], [11.917, 10.428, 9.217], [7.165, 0.741, 2.662], [7.762, 5.571, 0.419], [9.998, 0.895, 1.804], [8.395, 7.284, 2.774], [3.061, 3.212, 5.429], [0.526, 3.428, 2.305], [11.106, 9.037, 4.513], [6.142, 3.925, 4.993], [2.317, 6.317, 6.189], [9.865, 3.495, 11.55], [8.341, 10.372, 4.957], [1.387, 0.454, 0.798], [5.687, 9.597, 11.718], [9.808, 7.728, 0.067], [11.938, 0.941, 8.33], [5.395, 9.685, 5.755], [2.006, 0.246, 5.39], [2.696, 11.911, 8.496], [7.846, 1.197, 5.445], [8.183, 9.96, 1.719], [6.03, 6.451, 10.337], [4.867, 8.802, 8.957], [8.327, 7.928, 6.256], [5.213, 7.051, 1.031], [7.708, 0.46, 11.913], [11.738, 6.423, 2.606], [6.519, 3.509, 2.169], [7.407, 5.092, 8.104], [2.805, 6.385, 3.427], [3.58, 3.232, 2.367], [4.794, 0.594, 11.467], [2.895, 6.544, 9.465], [10.842, 8.3, 7.445], [6.305, 3.569, 10.905], [9.231, 10.058, 10.199], [0.253, 5.484, 11.914], [0.2, 2.938, 5.184], [5.488, 6.807, 3.758], [9.406, 4.003, 2.393], [4.896, 0.502, 5.559], [2.011, 9.387, 6.103], [8.755, 2.044, 8.742], [0.931, 2.444, 10.861], [2.809, 3.632, 8.371], [3.226, 4.478, 11.819], [10.37, 11.12, 6.643], [5.138, 9.514, 2.765], [9.008, 6.989, 9.319], [6.49, 11.655, 8.715], [2.452, 9.157, 3.219], [5.583, 2.557, 8.058]]}}, "run_times": ["melt and quench on the learned potential PET-MAD-S 1.6 (with VASP's single points, to correct its pressure), 6 runs (101 atoms): 9,635 to 20,998 s each on 4 vCPUs (AMD EPYC).", "r²SCAN+rVV10 relaxation in VASP, 6 runs (101 atoms): 928 to 5,171 s each on 16 vCPUs (AMD EPYC, Intel Xeon).", "r²SCAN response to a field in VASP, 4 runs (101 atoms): 2,495 to 6,378 s each on 16 vCPUs (AMD EPYC, Intel Xeon).", "r²SCAN+rVV10 force constants in VASP, 4 runs (101 atoms): 1,561 to 2,399 s each on 16 vCPUs (AMD EPYC, Intel Xeon).", "r²SCAN+rVV10 elastic constants in VASP, 6 runs (101 atoms): 4,560 to 8,221 s each on 16 vCPUs (AMD EPYC, Intel Xeon).", "HSE06 levels in VASP, 4 runs (101 atoms): 421 to 763 s each on 16 vCPUs (AMD EPYC, Intel Xeon).", "r²SCAN optical spectrum in VASP, 4 runs (101 atoms): 1,400 to 2,163 s each on 16 vCPUs (AMD EPYC, Intel Xeon).", "r²SCAN response to a field in VASP (again, by damped steps, as the Born charges had missed their sum rule) (101 atoms): 6,079 s on 16 vCPUs (AMD EPYC)."]}